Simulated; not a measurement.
{"series": "CH3CH2OH*, on the clean faces of conductors", "what_changes": "the face", "about": "These values are gathered from the members' own records, and the series may have further members that aren't given here. A pair of members is compared in the methods that have both. The methods disagree on it if two put it in opposite orders, each by more than any stated margin, and it's otherwise too close to tell if one is within that margin. Signs are counted likewise. A percentage is null where the mean size is within the margin. Agreement between methods doesn't show that they're right.", "quantities": [{"quantity": "the energy of CH3CH2OH(g) → CH3CH2OH*, in eV", "methods_and_checks": ["Plane-wave PAW DFT. rev-vdW-DF2 made the structures and vibrations, from starts that learned potentials proposed, and r²SCAN+rVV10, optB88-vdW and RPBE are single points on those structures. optB88-vdW is close kin to rev-vdW-DF2, so their agreement shows little, and RPBE has no dispersion, so it binds large fragments too weakly. A star marks what is adsorbed. Each fragment is alone in its cell on a clean face, where a film that grows is crowded and rough. Energies are electronic, with no zero-point energy unless they say so. Against 9 binding energies of H, O and small molecules on Ru, Rh and Ir, derived from measurements, the mean absolute error was 0.33 eV (29% of the mean size) in rev-vdW-DF2, 0.49 (43%) in r²SCAN+rVV10, 0.33 (29%) in optB88-vdW and 0.29 (25%) in RPBE. In rev-vdW-DF2, all of them were too strong. RPBE's error is mostly that of NH₃ and two alkanes, which it binds too weakly or not at all. In rev-vdW-DF2, 7 differences between them of over 0.2 eV (0.61 on average) were 25% off, and 100% had the right sign. So rev-vdW-DF2 missed our pass mark (0.2 eV and 25%, with differences under 50% off and 85% right in sign). Trends between faces are barely tested. No measured case had a halogen, a precursor or a large ligand, or was on Mo or a compound."], "members": [{"member": "Co(0001)", "rev-vdW-DF2": -0.64, "r²SCAN+rVV10": -0.78, "optB88-vdW": -0.7, "RPBE": 0.07}, {"member": "Cu(111)", "rev-vdW-DF2": -0.48, "r²SCAN+rVV10": -0.66, "optB88-vdW": -0.55, "RPBE": 0.17}, {"member": "Ir(111)", "rev-vdW-DF2": -0.79, "r²SCAN+rVV10": -1.0, "optB88-vdW": -0.83, "RPBE": 0.04}, {"member": "Mo(110)", "rev-vdW-DF2": -0.92, "r²SCAN+rVV10": -1.08, "optB88-vdW": -0.96, "RPBE": -0.14}, {"member": "Ni(111)", "rev-vdW-DF2": -0.65, "r²SCAN+rVV10": -0.83, "optB88-vdW": -0.73, "RPBE": 0.07}, {"member": "Pt(111)", "rev-vdW-DF2": -0.68, "r²SCAN+rVV10": -0.87, "optB88-vdW": -0.73, "RPBE": 0.12}, {"member": "Rh(111)", "rev-vdW-DF2": -0.75, "r²SCAN+rVV10": -0.95, "optB88-vdW": -0.81, "RPBE": 0.05}, {"member": "Ru(0001)", "rev-vdW-DF2": -0.83, "r²SCAN+rVV10": -1.02, "optB88-vdW": -0.88, "RPBE": -0.03}, {"member": "W(110)", "rev-vdW-DF2": -0.97, "r²SCAN+rVV10": -1.13, "optB88-vdW": -1.01, "RPBE": -0.27}], "agreement": {"margin": 0.05, "all methods but RPBE": {"on_each_member's_sign": {"agree": 9, "disagree": 0}, "on_each_pair's_order": {"agree": 30, "disagree": 0, "too_close_to_tell": 6}}, "all methods": {"on_each_member's_sign": {"agree": 2, "disagree": 4, "too_close_to_tell": 3}, "on_each_pair's_order": {"agree": 25, "disagree": 0, "too_close_to_tell": 11}}, "r²SCAN+rVV10 against rev-vdW-DF2": {"on_each_member's_sign": {"agree": 9, "disagree": 0}, "on_each_pair's_order": {"agree": 30, "disagree": 0, "too_close_to_tell": 6}, "mean_difference": -0.179, "mean_absolute_difference_as_percent_of_the_mean_size": 24.0, "mean_absolute_difference_in_changes_between_members_as_percent_of_their_mean_size": 14.4}, "optB88-vdW against rev-vdW-DF2": {"on_each_member's_sign": {"agree": 9, "disagree": 0}, "on_each_pair's_order": {"agree": 30, "disagree": 0, "too_close_to_tell": 6}, "mean_difference": -0.0544, "mean_absolute_difference_as_percent_of_the_mean_size": 7.3, "mean_absolute_difference_in_changes_between_members_as_percent_of_their_mean_size": 9.2}, "RPBE against rev-vdW-DF2": {"on_each_member's_sign": {"agree": 2, "disagree": 4, "too_close_to_tell": 3}, "on_each_pair's_order": {"agree": 25, "disagree": 0, "too_close_to_tell": 11}, "mean_difference": 0.754, "mean_absolute_difference_as_percent_of_the_mean_size": 101.2, "mean_absolute_difference_in_changes_between_members_as_percent_of_their_mean_size": 39.1}}}]}